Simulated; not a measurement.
{"formula": "PbI2", "space_group": "P6_3mc", "property": "Pockels effect", "method": {"name": "r²SCAN perturbation theory for χ⁽²⁾, the Raman tensors and the Born charges, and r²SCAN+rVV10 finite displacements for the vibrations at Γ, in a clamped cell at 0 K and at low optical frequency", "program": "The DFT code, with our own scripts for combining those by Veithen, Gonze and Ghosez's formula", "known_error": "In our tests on ten bulk crystals with gaps over 1.5 eV in r²SCAN, a main entry was typically 16% from the measured one and 0.6 to 1.3 times it, but three or four times off against films of AlN and GaN, and other entries were rougher."}, "notes": ["r is in Voigt's notation, with x along a and z along c. Symmetry gives the entries that aren't listed, and all change sign in the inverted crystal.", "Each largest value is over all polarisations of the light and directions of the field. The field's sense, which isn't given, is the one that makes r positive, and its parts' signs follow that.", "A field E changes the refractive index n by −n³rE/2.", "Where a cation has a lone pair, as Pb, Bi and Sn can, r²SCAN can greatly overstate the polar distortion, as it did in PbTiO₃ and Sn₂P₂S₆.", "The values leave out spin–orbit coupling.", "The remaining notes are on the crystal's structure and ground state.", "Without spin–orbit coupling, the gap in r²SCAN+rVV10 of a halide of Tl or Pb is typically about 10% too narrow.", "With spin–orbit coupling a gap in r²SCAN+rVV10 is usually too narrow, so it needn't be nearer the real one than the gap without."], "structure": {"cell": {"a": 4.559, "c": 14.138}, "sites": [["Pb", "2b", "1/3", "2/3", 0], ["I", "2a", 0, 0, 0.1331], ["I", "2b", "1/3", "2/3", 0.3669]], "relaxed_in": "r²SCAN+rVV10", "starting_structure": "a measured one from the Crystallography Open Database"}, "values": {"largest_r_pm_per_V": 0.73, "largest_n3r_pm_per_V": 8.85, "largest_n3r_over_the_permittivity_along_the_field_pm_per_V": 0.96, "of_the_largest_r": {"light_polarised": "at θ = 40° from z, at any φ", "field": "at θ = 58° from z and at the light's φ", "electrons_part_pm_per_V": 0.31, "ions_part_pm_per_V": 0.42, "clamped_permittivity_along_the_field": 17.1, "vibrations_that_give_most": [{"frequency_cm-1": 60, "part_pm_per_V": 0.41, "kinetic_energy": "55% on Pb and 45% on I"}]}, "of_the_largest_n3r": {"light_polarised": "at θ = 48° from z, at any φ", "field": "at θ = 61° from z and at the light's φ", "refractive_index": 2.313, "r_pm_per_V": 0.71, "electrons_part_pm_per_V": 0.28, "ions_part_pm_per_V": 0.43, "vibrations_that_give_most": [{"frequency_cm-1": 60, "part_pm_per_V": 0.43, "kinetic_energy": "55% on Pb and 45% on I"}]}, "of_the_largest_n3r_over_the_permittivity": {"light_polarised": "at θ = 28° from z, at any φ", "field": "at θ = 9° from z and at the light's φ", "refractive_index": 2.216, "r_pm_per_V": 0.53, "electrons_part_pm_per_V": 0.38, "ions_part_pm_per_V": 0.15, "clamped_permittivity_along_the_field": 6.04, "vibrations_that_give_most": [{"frequency_cm-1": 96, "part_pm_per_V": 0.11, "kinetic_energy": "100% on I"}, {"frequency_cm-1": 60, "part_pm_per_V": 0.07, "kinetic_energy": "55% on Pb and 45% on I"}]}, "r_pm_per_V": {"r51": 0.63, "r33": 0.53, "r13": 0.19}, "electrons_parts_pm_per_V": {"r51": 0.18, "r33": 0.43, "r13": 0.14}, "ions_parts_pm_per_V": {"r51": 0.45, "r33": 0.1, "r13": 0.06}, "refractive_indices_for_light_polarised": {"across c": 2.466, "along c": 2.156}}, "measured": ["Measured on PbI2 (P-3m1): refractive index 2.8 (at 589 nm, in the basal plane).", "Measured on PbI2 (P-3m1): refractive index 2.13 (at 589 nm, along c)."], "ground_state": {"method": "r²SCAN+rVV10", "program": "dft", "energy_above_hull_meV_per_atom": 0, "magnetic_order": "none"}, "notes_on_the_results": {"notes": ["The electrons' response keeps r²SCAN's own gap, which is about 2.6 eV on its k-mesh, though a mesh can miss the band edges. The cell is clamped, as above its acoustic resonances, so the part that a piezoelectric strain adds is left out."]}, "run_times": {"this_property": ["r²SCAN DFPT Raman tensors and χ⁽²⁾ with their ground state (6 atoms, 50 k-points, further k-points of its own for the field's response): 61 s on 16 vCPUs (Intel Xeon).", "r²SCAN+rVV10 finite-difference Γ-point phonons with their ground state (6 atoms, 72 k-points): 30 s on 16 vCPUs (Intel Xeon).", "r²SCAN DFPT permittivity and Born charges with their ground state (6 atoms, 72 k-points, further k-points of its own for the field's response): 35 s on 4 vCPUs (Intel Xeon).", "Together these used 27 vCPU-minutes."]}}